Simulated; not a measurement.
{"formula": "C8H10Br2MnN4O2", "space_group": "C2/c", "property": "relaxed structure and formation energy", "method": {"name": "r²SCAN+rVV10", "program": "dft", "known_error": "On molecular and organic crystals with hydrogen in our tests, none with a Hubbard U, it put 14 formation energies 0.1 eV per atom below their measured enthalpies, and made volumes 5% too small, on average. Its competing phases and elements may have used one too. Put on one zero, their energies agreed within 0.13 meV per atom in nine of ten, but about one magnetic run in fifty ended in another state."}, "notes": ["The hull is built from a list of measured and predicted phases of these elements, in the same method. Most of those were relaxed by a learned potential and then loosely by DFT, which in a few left the potential's cell as it was.", "In our tests the cohesive energies of 22 transition metals missed by 0.4 eV per atom on average, and a compound carries its elements' errors in proportion.", "The formation energy leaves out zero-point energy, which matters with so much hydrogen.", "An organic compound can lie far above the hull and still keep, since its bonds change only over high barriers.", "The groups are judged by their atoms' distances, and leave out bonds to metals.", "A label such as C1 counts that element's sites, in the structure's order.", "Our list of phases has no other structure of this formula, so none was compared.", "Without a U, the gap in r²SCAN+rVV10 of a compound with moments on an open d shell can be several times too narrow.", "r²SCAN+rVV10 can choose the wrong magnetic order, or give one to a crystal that really has none."], "structure": {"cell": {"a": 17.732, "b": 8.111, "c": 10.029, "beta": 123.63}, "sites": [["Mn", "4e", 0, 0.2083, 0.25], ["C", "8f", 0.044, 0.0356, 0.0242], ["C", "8f", 0.1607, 0.209, 0.1869], ["C", "8f", 0.1618, 0.0445, 0.9936], ["C", "8f", 0.2051, 0.1594, 0.1155], ["O", "8f", 0.0779, 0.2575, 0.7104], ["N", "8f", 0.0807, 0.0167, 0.4469], ["N", "8f", 0.0805, 0.146, 0.143], ["H", "8f", 0.0742, 0.3382, 0.7781], ["H", "8f", 0.0806, 0.3246, 0.6327], ["H", "8f", 0.1892, 0.2994, 0.2826], ["H", "8f", 0.1924, -0.0006, 0.9324], ["H", "8f", 0.2286, 0.2924, 0.8453], ["Br", "8f", 0.1172, 0.4244, 0.4526]], "relaxed_in": "r²SCAN+rVV10", "before_relaxation": {"source": "a measured one from the Crystallography Open Database", "space_group": "C2/c", "cell": {"a": 17.95, "b": 8.263, "c": 10.188, "beta": 123.89}, "sites": [["Mn", "4e", 0, 0.2075, 0.25], ["C", "8f", 0.0437, 0.0356, 0.024], ["C", "8f", 0.1597, 0.2064, 0.1848], ["C", "8f", 0.1606, 0.0473, 0.9942], ["C", "8f", 0.2028, 0.1594, 0.1146], ["O", "8f", 0.077, 0.2654, 0.7093], ["N", "8f", 0.0793, 0.0143, 0.4459], ["N", "8f", 0.0797, 0.1437, 0.1421], ["H", "8f", 0.0717, 0.3369, 0.7623], ["H", "8f", 0.0833, 0.3297, 0.6523], ["H", "8f", 0.1869, 0.2857, 0.266], ["H", "8f", 0.1892, 0.0125, 0.9439], ["H", "8f", 0.2402, 0.2975, 0.8522], ["Br", "8f", 0.1191, 0.4149, 0.4506]]}}, "values": {"formation_energy_eV_per_atom": -0.353, "energy_above_hull_meV_per_atom": 198, "cohesive_energy_eV_per_atom": 4.66, "band_gap_eV": 1.45, "gap_is_direct": true, "least_direct_gap_eV": 1.45, "density_g_per_cm3": 2.26, "volume_Å3_per_atom": 11.12, "magnetic_order": "antiferromagnetic", "kind_of_order_is_decided_in_this_method": true, "net_moment_μB_per_formula_unit": 0.0, "covalent_groups_of_non_metals_per_formula_unit": {"C8H6N4": 1, "H2O": 2}, "dimensions_of_bonding": 1, "is_polar": false, "nearest_neighbours_Å": {"O–H": 0.97, "C–H": 1.08, "C–N": 1.33, "Mn–N": 2.27, "H–Br": 2.37}, "neighbours": {"Mn": "4 N (2 at 2.27 and 2 at 2.29 Å) and 2 Br at 2.62 Å [MnN₄Br₂ octahedron, angles 72 to 103°]", "C1": "2 N at 1.33 and 1.34 Å (126° apart) and 1 C at 1.47 Å", "C2 and C3": "1 H at 1.08 Å, 1 N at 1.34 Å and 1 C at 1.38 to 1.39 Å (N–C–C 122°)", "C4": "1 H at 1.08 Å and 2 C at 1.38 and 1.39 Å (C–C–C 117°)", "O": "2 H at 0.97 Å (104° apart)", "N1 and N2": "2 C at 1.33 to 1.34 Å (117° apart) and 1 Mn at 2.27 to 2.29 Å", "H1 and H2": "1 O at 0.97 Å, facing 1 Br at 2.37 to 2.42 Å (O–H···Br 158 to 163°)", "H3, H4 and H5": "1 C at 1.08 Å", "Br": "2 H at 2.37 and 2.42 Å (bonded to other atoms) and 1 Mn at 2.62 Å"}, "lowest_mixture_of_other_formulas": [{"formula": "NH4Br", "space_group": "P-43m", "share_of_atoms": 0.444, "formation_energy_eV_per_atom": -0.6, "structure_is_from": "the Materials Project"}, {"formula": "C", "share_of_atoms": 0.284}, {"formula": "NH4CH2O2N", "space_group": "Ibam", "share_of_atoms": 0.136, "formation_energy_eV_per_atom": -0.731, "structure_is_from": "the Materials Project"}, {"formula": "Mn3O4", "space_group": "I4_1/amd", "share_of_atoms": 0.086, "formation_energy_eV_per_atom": -2.125}, {"formula": "N2", "space_group": "P4_2/mnm", "share_of_atoms": 0.049, "formation_energy_eV_per_atom": -0.047, "structure_is_from": "the Materials Project"}], "energy_above_that_mixture_meV_per_atom": 198}, "measured": ["Measured at 200 K: a = 17.950 Å, b = 8.263 Å, c = 10.188 Å and β = 123.89° (Ha, Acta Crystallographica E, 2011; COD 2232885). The relaxed volume is 4.3% smaller. In the measured cell, the relaxed fractional coordinates put every atom but H within 0.10 Å of its measured place, and every H within 0.19 Å. A measured place of H is often rough, above all where it was found with X-rays, which hardly see H and put it too near the atom that it is bonded to."], "notes_on_the_results": {"notes": ["DFT reaches this structure both by itself and after a learned potential has taken the relaxation's first steps. No distortion of lower symmetry was looked for, except any that an order of spins or orbitals brings, so the crystal may be unstable against one.", "The strongest bonds, judged by their lengths, form chains and separate H₂O groups, and the shortest contact between those is O–H at 2.25 Å. Between atoms other than H it is C–O at 2.80 Å.", "The formation energy is relative to antiferromagnetic δ-Mn (lower in r²SCAN+rVV10 than its usual form), graphite, O₂ molecules, N₂ molecules, H₂ molecules and solid Br₂.", "The band gap is direct, at the zone-boundary point k = (1, 0, −0.5). Here k is in the reciprocal axes of the conventional cell."]}, "run_times": {"relaxation_and_ground_state": ["The learned potential PET-OMat, first guess at the structure, which DFT may not use (54 atoms): 22 s on 4 vCPUs (AMD EPYC).", "r²SCAN+rVV10 single point, 14 runs (spin-polarised): from 13 s (54 atoms, 16 k-points) to 38 s (108 atoms, 15 k-points, light settings) on 16 vCPUs (AMD EPYC), summing to 4.8 min.", "r²SCAN+rVV10 relaxation, 4 runs (54 atoms, spin-polarised): from 29 s (72 k-points, 2 steps) to 68 s (36 k-points, 13 steps) on 16 vCPUs (AMD EPYC), summing to 3.2 min.", "r²SCAN+rVV10 single point with band energies, 2 runs (54 atoms, 72 k-points, spin-polarised): 51 s (bands at 6 k-points) and 94 s (bands at 47 k-points) on 16 vCPUs (AMD EPYC).", "Together these used 2.8 vCPU-hours."]}}